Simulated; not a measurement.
{"series": "Ti adatoms on faces of Fe", "what_changes": "the face", "about": "These values are gathered from the members' own records, and the series may have further members that aren't given here. A pair of members is compared in the methods that have both. The methods disagree on it if two put it in opposite orders, each by more than any stated margin, and it's otherwise too close to tell if one is within that margin. Signs are counted likewise. A percentage is null where the mean size is within the margin. Agreement between methods doesn't show that they're right.", "quantities": [{"quantity": "barrier for hopping, in the easiest direction, in eV", "methods_and_checks": ["Plane-wave PAW in the DFT code. Sites and paths were searched on a learned potential that was corrected to each member's first method, and were converged in every semilocal one, while any hybrid's values are single points. A barrier for hopping is the highest saddle on the lowest route that was found from the adatom's lowest site to a copy of it, less that site's energy. On flat faces, mostly of metals, r²SCAN+rVV10's barriers have a median error of 26% against 87 measurements, which misses our mark of 20%."], "members": [{"member": "Fe(100)", "note": "Its own record lists a doubt.", "RPBE": 0.38, "r²SCAN+rVV10": 0.49}, {"member": "Fe(110)", "note": "Its own record lists a doubt.", "RPBE": 0.124, "r²SCAN+rVV10": 0.153}], "agreement": {"margin": 0.02, "r²SCAN+rVV10 against RPBE": {"on_each_member's_sign": {"agree": 2, "disagree": 0}, "on_each_pair's_order": {"agree": 1, "disagree": 0}, "mean_difference": 0.0695, "mean_absolute_difference_as_percent_of_the_mean_size": 27.6, "mean_absolute_difference_in_changes_between_members_as_percent_of_their_mean_size": 31.6}}}, {"quantity": "adsorption energy, in eV", "methods_and_checks": ["Plane-wave PAW in the DFT code. Sites and paths were searched on a learned potential that was corrected to each member's first method, and were converged in every semilocal one, while any hybrid's values are single points. An adsorption energy is from the clean slab and the free atom, and is negative where the atom binds. Against 26 measured adsorption energies of metal atoms, nearly all on metals, r²SCAN+rVV10's median error is 26% (0.53 eV; always guessing the measured median gives 15%), and it binds too strongly in 21. That misses our mark of 10%."], "members": [{"member": "Fe(100)", "note": "Its own record lists a doubt.", "RPBE": -4.828, "r²SCAN+rVV10": -4.555}, {"member": "Fe(110)", "note": "Its own record lists a doubt.", "RPBE": -5.18, "r²SCAN+rVV10": -5.317}], "agreement": {"margin": 0.02, "r²SCAN+rVV10 against RPBE": {"on_each_member's_sign": {"agree": 2, "disagree": 0}, "on_each_pair's_order": {"agree": 1, "disagree": 0}, "mean_difference": 0.068, "mean_absolute_difference_as_percent_of_the_mean_size": 4.1, "mean_absolute_difference_in_changes_between_members_as_percent_of_their_mean_size": 116.5}}}]}